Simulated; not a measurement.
{"reaction": "AlH2(tBu) → AlH + isobutane", "what": "Reductive elimination of H–tBu from (tert-butyl)dihydridoaluminium, in the gas", "ligands": {"tBu": "tert-butyl"}, "about": "Each species is calculated as one uncharged molecule in vacuum, in its lowest form found, whatever its form in a real solid, liquid or vapour. Molecules are chosen to fill series, and some have never been made.", "series": ["Reductive elimination of H–tBu from MH2(tBu), in the gas", "Reductive elimination of H–X from AlH2X, in the gas"], "method": {"program": "The DFT code, in Gaussian basis sets, with all electrons and scalar relativity (X2C).", "structures": "Shapes, conformers and spins were searched with the learned potential OrbMol-v2. The lowest few of each spin were then relaxed in PBE0-D3(BJ), which also gave the harmonic vibrations. That used x2c-TZVPPall on C and H, and the energies' basis on other atoms.", "energies": "Single points on those structures, each with a search for lower electronic states, in x2c-TZVPPall (quadruple zeta from K on) with added diffuse functions, and with no counterpoise correction. Open shells are unrestricted, and so is a singlet where that lowers it. Each species has the spin that is lowest in ωB97M-V, which is the main method. ωB97M(2) is a double hybrid.", "CCSD(T)": "On restricted Hartree–Fock orbitals, in x2c-TZVPPall, plus MP2's change on going to x2c-QZVPPall with added diffuse functions. Hf to Hg instead have cc-pwCVTZ-PP and cc-pwCVQZ-PP, with core potentials. The valence is correlated, with any shells just under it, and the rest is frozen. It isn't extrapolated to a complete basis.", "thermal_terms": "An ideal gas at 1 bar, of rigid rotors with PBE0-D3(BJ)'s unscaled harmonic vibrations. The entropy of modes under about 100 cm⁻¹ is damped by Grimme's formula. Only one conformer counts, so entropies and free energies of floppy molecules are rough. All the methods share these terms, and the spin–orbit shift.", "charges_and_bond_orders": "Intrinsic charges and spin populations come from the DFT code's own form of intrinsic atomic orbitals, and bond orders are Wiberg–Mayer indices in similar orbitals.", "spin_orbit_coupling": "Only degenerate radicals' first-order lowering is counted, from their PBE0 orbitals, or for a free atom from the DFT code's built-in PBE atom."}, "check_against_measurements": "This reaction counts as unchecked, as the check had too few cases like it. On 16 measured enthalpies of reductive elimination (of H2, CH4, SiH4 or a halogen, mostly from groups 13 and 14), ωB97M-V is off by a mean of 11 kJ/mol (3.7%), and passes the marks that were set beforehand.", "check_of_the_search": "Of 139 random reactions that were searched again, with 2.5 times the effort and other random starts, 0 of 263 species and 2 of 32 saddles came out over 4 kJ/mol lower. The largest fall in a barrier was 41 kJ/mol (13%). The reaction enthalpies moved by a mean of 0.1 kJ/mol (0.04%). That leaves out 1 whose repeat hadn't ended.", "products_less_reactants": {"enthalpy_at_298_K_kJ_per_mol": {"ωB97M-V": 84.7, "PBE0-D3(BJ)": 93.4, "r²SCAN-D4": 107.0, "ωB97M(2)": 84.9, "CCSD(T)": 83.0}, "agreement": "The 5 values agree on its sign. They span 24 kJ/mol, or 28% of ωB97M-V's.", "its_parts_kJ_per_mol": {"ωB97M-V electronic energy": 77.3, "spin–orbit shift": 0.0, "PBE0-D3(BJ) zero-point energy": 6.1, "heating to 298 K": 1.3}, "PBE0-D3(BJ)_entropy_at_298_K_J_per_mol_K": 119, "ωB97M-V_Gibbs_energy_at_1_bar_kJ_per_mol": {"298 K": 49, "500 K": 24, "700 K": 1}, "D3(BJ)_dispersion's_part_of_PBE0's_value_kJ_per_mol": 8.5}, "barrier": {"path": "One step, in the reactant's spin, in which a hydrogen moves from the centre to the ligand, which leaves. No other mechanism was searched, and one may be faster.", "search": "It's the lowest found in 32 tries with the learned potential OrbMol-v2, refined in PBE0-D3(BJ). Only the potential's own saddle, which lies close by, was followed downhill to both sides.", "check_against_measurements": "This reaction counts as unchecked, as the check had too few cases like it. A check on 9 measured activation energies (of β-hydride elimination from alkyls of B, Al and Ga, and of the decay of SiH4, Si2H6 and GeH4) missed its marks, as only 5 gave a saddle in PBE0. With ωB97M-V added for such saddles, 9 of the same cases give one, and ωB97M-V is off by a mean of 10 kJ/mol (6.3%), and most on Si2H6, whose saddle lies under its products. Its changes between like molecules are 83% off, and too few are clear for a verdict.", "from_the_separate_reactants_to_the_saddle_without_tunnelling": {"enthalpy_at_298_K_kJ_per_mol": {"ωB97M-V": 240.2, "PBE0-D3(BJ)": 212.4, "r²SCAN-D4": 198.8, "ωB97M(2)": 240.7, "CCSD(T)": 229.7}, "agreement": "The 5 values agree on its sign. They span 42 kJ/mol, or 17% of ωB97M-V's.", "its_parts_kJ_per_mol": {"ωB97M-V electronic energy": 249.4, "spin–orbit shift": 0.0, "PBE0-D3(BJ) zero-point energy": -6.4, "heating to 298 K": -2.7}, "PBE0-D3(BJ)_entropy_at_298_K_J_per_mol_K": -14, "ωB97M-V_Gibbs_energy_at_1_bar_kJ_per_mol": {"298 K": 244, "500 K": 246, "700 K": 248}, "D3(BJ)_dispersion's_part_of_PBE0's_value_kJ_per_mol": -0.9}, "saddle_in_PBE0-D3(BJ)": {"imaginary_wavenumber_cm⁻¹": 850, "breaking": [{"bond": "Al–H", "length_Å": 1.589, "order": 0.76}, {"bond": "Al–C", "length_Å": 2.405, "order": 0.54}], "forming": [{"bond": "C–H", "length_Å": 1.866, "order": 0.16}], "moving_hydrogen's_intrinsic_charge_e": -0.11, "centre's_intrinsic_charge_e": 0.36, "atoms_Å": "Al 0.000 0.000 0.000; H 1.259 -0.433 0.874; H 0.082 0.113 -1.583; C 2.693 1.065 -1.349; C 1.267 1.535 -1.350; C 0.762 2.024 -2.680; C 0.740 2.214 -0.188; H 3.343 1.830 -1.797; H 3.052 0.852 -0.343; H 2.822 0.159 -1.946; H 1.245 2.974 -2.942; H 0.981 1.313 -3.480; H -0.317 2.191 -2.669; H 1.414 2.291 0.660; H -0.305 1.682 0.311; H 0.218 3.153 -0.384"}}, "rates": {"method": "Transition-state theory for this one path, with no tunnelling or recrossing. It's capped where the step or its reverse would outrun the collisions of hard spheres 5 Å across. It's the forward rate alone, in the high-pressure limit, so a small molecule at a reactor's pressure can be far slower, and a surface far faster. The rates aren't checked against measurements, and an error of 10 kJ/mol changes one 8-fold at 300 °C. The methods share their entropies, whose error can be tenfold too, and isn't in the spread.", "200 °C": {"log10_of_the_rate_per_s": {"ωB97M-V": -14.2, "PBE0-D3(BJ)": -11.1, "r²SCAN-D4": -9.6, "ωB97M(2)": -14.2, "CCSD(T)": -13.0}, "spread_across_methods_in_powers_of_ten": 4.6, "in_ωB97M-V": {"set_by": "the saddle", "ΔH_kJ_per_mol": 239, "log10_of_the_prefactor_of_exp(−ΔH/RT)_per_s": 12.2}}, "300 °C": {"log10_of_the_rate_per_s": {"ωB97M-V": -9.4, "PBE0-D3(BJ)": -6.9, "r²SCAN-D4": -5.7, "ωB97M(2)": -9.5, "CCSD(T)": -8.5}, "spread_across_methods_in_powers_of_ten": 3.8, "in_ωB97M-V": {"set_by": "the saddle", "ΔH_kJ_per_mol": 238, "log10_of_the_prefactor_of_exp(−ΔH/RT)_per_s": 12.3}}, "400 °C": {"log10_of_the_rate_per_s": {"ωB97M-V": -6.1, "PBE0-D3(BJ)": -3.9, "r²SCAN-D4": -2.9, "ωB97M(2)": -6.1, "CCSD(T)": -5.3}, "spread_across_methods_in_powers_of_ten": 3.3, "in_ωB97M-V": {"set_by": "the saddle", "ΔH_kJ_per_mol": 238, "log10_of_the_prefactor_of_exp(−ΔH/RT)_per_s": 12.3}}}, "species": [{"species": "AlH2(tBu)", "name": "(tert-butyl)dihydridoaluminium", "formula": "C4H11Al", "spin": "singlet", "starts_relaxed": {"by the learned potential": 24, "by DFT, until clearly higher": 1}, "in_PBE0-D3(BJ)": {"bonds_to_the_centre": [{"ligand": "H", "count": 2, "distances_Å": {"Al–H": 1.592}, "bond_order": 0.92, "relaxed_force_constant_N_per_m": 204, "ligand's_intrinsic_charge_e": -0.23}, {"ligand": "tBu", "count": 1, "distances_Å": {"Al–C": 1.975}, "bond_order": 0.78, "relaxed_force_constant_N_per_m": 204, "ligand's_intrinsic_charge_e": -0.35}], "angles_degrees": {"C–Al–H": [120, 121], "H–Al–H": [120]}, "centre's_charge_e": {"intrinsic": 0.81, "Bader": 2.23}, "dipole_moment_D": 0.65, "highest_filled_level_eV": -6.94, "orbital_gap_eV": 5.57, "zero_point_energy_kJ_per_mol": 349.1, "entropy_at_298_K_J_per_mol_K": 361, "strongest_harmonic_infrared_bands_[cm⁻¹,km/mol]": [[592, 189], [780, 307], [1893, 438], [2993, 67], [2998, 76]], "atoms_Å": "Al 0.000 0.000 0.000; H 0.034 -0.437 1.530; H -0.514 -1.027 -1.101; C 2.223 1.544 -0.654; C 0.711 1.766 -0.528; C 0.162 2.234 -1.871; C 0.453 2.825 0.539; H 2.721 2.481 -0.941; H 2.678 1.221 0.288; H 2.476 0.806 -1.423; H 0.651 3.167 -2.183; H 0.328 1.498 -2.663; H -0.913 2.432 -1.829; H 0.829 2.523 1.520; H -0.613 3.046 0.649; H 0.951 3.767 0.273"}}, {"species": "AlH", "name": "aluminium monohydride", "formula": "HAl", "spin": "singlet", "spins_tried": ["singlet", "triplet"], "starts_relaxed": {"by the learned potential": 14, "by DFT, until clearly higher": 2}, "in_PBE0-D3(BJ)": {"bonds_to_the_centre": [{"ligand": "H", "count": 1, "distances_Å": {"Al–H": 1.665}, "bond_order": 0.94, "relaxed_force_constant_N_per_m": 153, "ligand's_intrinsic_charge_e": -0.26}], "centre's_charge_e": {"intrinsic": 0.26, "Bader": 0.78}, "dipole_moment_D": 0.12, "highest_filled_level_eV": -5.83, "orbital_gap_eV": 4.01, "zero_point_energy_kJ_per_mol": 9.8, "entropy_at_298_K_J_per_mol_K": 188, "strongest_harmonic_infrared_bands_[cm⁻¹,km/mol]": [[1635, 704]], "atoms_Å": "Al 0.000 0.000 0.000; H -1.273 0.524 0.938"}}, {"species": "isobutane", "name": "isobutane", "formula": "C4H10", "smiles": "CC(C)C", "spin": "singlet"}], "run_times": ["search over shapes, conformers and spins, with the learned potential OrbMol-v2, 3 runs (2 to 16 atoms): 13 to 41 s each on 4 vCPUs (AMD EPYC, Intel Xeon).", "PBE0-D3(BJ) relaxations and vibrations, in the DFT code, 3 runs (2 to 16 atoms): 14 to 122 s each on 4 vCPUs (AMD EPYC).", "single points in four functionals, with PBE0's charges and bond orders, in the DFT code, 4 runs (2 to 16 atoms): 17 to 130 s each on 4 vCPUs (AMD EPYC).", "CCSD(T) in a triple-zeta basis, and MP2 in a quadruple-zeta one, in the DFT code, 3 runs (14 to 16 atoms): 26 to 61 s each on 16 vCPUs (AMD EPYC, Intel Xeon).", "CCSD(T) in a triple-zeta basis, and MP2 in a quadruple-zeta one, in the DFT code (2 atoms): 6 s on 4 vCPUs (AMD EPYC).", "search for the saddle point, with the learned potential OrbMol-v2 (16 atoms): 415 s on 4 vCPUs (AMD EPYC).", "PBE0-D3(BJ) saddle search and vibrations, in the DFT code (16 atoms): 129 s on 4 vCPUs (AMD EPYC)."]}